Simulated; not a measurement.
{"formula": "BaZn5", "space_group": "Cmcm", "property": "shifts of the vibrations at Γ with pressure", "method": {"name": "harmonic modes at Γ, from force constants by perturbation theory in r²SCAN, in cells with 2% less and more volume, with the shape and atoms relaxed", "program": "The DFT code, with our own scripts for the modes and their slopes", "known_error": "In our only test on a metal, Sb, the slope was nearly twice the measured one, while in 14 insulators without moments, half of 62 measured slopes, all under 10 cm⁻¹ per GPa, were met within 0.4."}, "notes": ["A Grüneisen parameter is −d ln ν/d ln V, and a slope is that times the frequency over the bulk modulus, both at zero pressure and 0 K.", "In our tests, two codes' Grüneisen parameters differed by up to 0.15 for lines above 170 cm⁻¹, and mostly by up to 0.4 for those from 90 to 150, and none under 90 was compared. For a line near 90 cm⁻¹ that pressure softens fast, they were −5.9 and −4.4.", "In our tests on 20 non-magnetic metals in r²SCAN, 1.5 times the k-points along each axis changed the highest line's Grüneisen parameter by 3% or less in 18, and by 10 and 14% in the other two.", "The k-points can move a metal's low modes far: in our tests a denser mesh raised one by half in one metal, and made a large imaginary one real in another."], "caution": "Some of these results are doubtful; see the notes after them.", "structure": {"cell": {"a": 10.789, "b": 8.289, "c": 5.27}, "sites": [["Ba", "4c", 0, 0.1646, 0.25], ["Zn", "4c", 0, 0.58, 0.25], ["Zn", "8e", 0.2978, 0, 0], ["Zn", "8g", 0.1942, 0.7716, 0.25]], "relaxed_in": "r²SCAN", "starting_structure": "a calculated one from the Materials Project"}, "values": {"highest_mode_slope_cm-1_per_GPa": 7.9, "highest_mode_gruneisen_parameter": 1.92, "least_gruneisen_parameter_of_modes_from_50_cm-1": 0.6, "modes": [{"frequency_cm-1": 71, "symmetry": "B2u", "allowed_in": "infrared", "gruneisen_parameter": 1.7, "slope_cm-1_per_GPa": 2.1, "kinetic_energy_and_motion": "Ba 58%, Zn 42%"}, {"frequency_cm-1": 71, "symmetry": "B3g", "allowed_in": "Raman", "gruneisen_parameter": 1.7, "slope_cm-1_per_GPa": 2.1, "kinetic_energy_and_motion": "Zn 72%, Ba 28%"}, {"frequency_cm-1": 77, "symmetry": "B1g", "allowed_in": "Raman", "gruneisen_parameter": 2.1, "slope_cm-1_per_GPa": 2.8, "kinetic_energy_and_motion": "Ba 81%, Zn 19%"}, {"frequency_cm-1": 82, "symmetry": "B3u", "allowed_in": "infrared", "gruneisen_parameter": 1.8, "slope_cm-1_per_GPa": 2.5, "kinetic_energy_and_motion": "Zn 68%, Ba 32%"}, {"frequency_cm-1": 85, "symmetry": "Ag", "allowed_in": "Raman", "gruneisen_parameter": 1.3, "slope_cm-1_per_GPa": 1.9, "kinetic_energy_and_motion": "Ba 87%"}, {"frequency_cm-1": 87, "symmetry": "B2g", "allowed_in": "Raman", "gruneisen_parameter": 1.3, "slope_cm-1_per_GPa": 1.9, "kinetic_energy_and_motion": "Zn 100%"}, {"frequency_cm-1": 87, "symmetry": "B2u", "allowed_in": "infrared", "gruneisen_parameter": 0.6, "slope_cm-1_per_GPa": 0.9, "kinetic_energy_and_motion": "Zn 97%"}, {"frequency_cm-1": 88, "symmetry": "B3g", "allowed_in": "Raman", "gruneisen_parameter": 1.5, "slope_cm-1_per_GPa": 2.3, "kinetic_energy_and_motion": "Zn 57%, Ba 43%"}, {"frequency_cm-1": 89, "symmetry": "Ag", "allowed_in": "Raman", "gruneisen_parameter": 1.1, "slope_cm-1_per_GPa": 1.7, "kinetic_energy_and_motion": "Zn 88%"}, {"frequency_cm-1": 95, "symmetry": "B1g", "allowed_in": "Raman", "gruneisen_parameter": 0.9, "slope_cm-1_per_GPa": 1.5, "kinetic_energy_and_motion": "Zn 83%, Ba 17%"}, {"frequency_cm-1": 102, "symmetry": "Au", "allowed_in": "neither Raman nor infrared", "gruneisen_parameter": 1.6, "slope_cm-1_per_GPa": 2.7, "kinetic_energy_and_motion": "Zn 100%"}, {"frequency_cm-1": 103, "symmetry": "B1u", "allowed_in": "infrared", "gruneisen_parameter": 1.4, "slope_cm-1_per_GPa": 2.5, "kinetic_energy_and_motion": "Ba 61%, Zn 39%"}, {"frequency_cm-1": 113, "symmetry": "B2g", "allowed_in": "Raman", "gruneisen_parameter": 1.8, "slope_cm-1_per_GPa": 3.6, "kinetic_energy_and_motion": "Zn 100%"}, {"frequency_cm-1": 114, "symmetry": "Ag", "allowed_in": "Raman", "gruneisen_parameter": 1.3, "slope_cm-1_per_GPa": 2.6, "kinetic_energy_and_motion": "Zn 100%"}, {"frequency_cm-1": 114, "symmetry": "B1u", "allowed_in": "infrared", "gruneisen_parameter": 1.0, "slope_cm-1_per_GPa": 2.0, "kinetic_energy_and_motion": "Zn 96%"}, {"frequency_cm-1": 118, "symmetry": "B3u", "allowed_in": "infrared", "gruneisen_parameter": 1.4, "slope_cm-1_per_GPa": 3.0, "kinetic_energy_and_motion": "Zn 63%, Ba 37%"}, {"frequency_cm-1": 121, "symmetry": "Au", "allowed_in": "neither Raman nor infrared", "gruneisen_parameter": 2.1, "slope_cm-1_per_GPa": 4.4, "kinetic_energy_and_motion": "Zn 100%"}, {"frequency_cm-1": 125, "symmetry": "B2u", "allowed_in": "infrared", "gruneisen_parameter": 1.6, "slope_cm-1_per_GPa": 3.4, "kinetic_energy_and_motion": "Zn 91%"}, {"frequency_cm-1": 130, "symmetry": "B1g", "allowed_in": "Raman", "gruneisen_parameter": 2.0, "slope_cm-1_per_GPa": 4.7, "kinetic_energy_and_motion": "Zn 100%"}, {"frequency_cm-1": 132, "symmetry": "Ag", "allowed_in": "Raman", "gruneisen_parameter": 1.8, "slope_cm-1_per_GPa": 4.0, "kinetic_energy_and_motion": "Zn 99%"}, {"frequency_cm-1": 138, "symmetry": "B1u", "allowed_in": "infrared", "gruneisen_parameter": 1.9, "slope_cm-1_per_GPa": 4.6, "kinetic_energy_and_motion": "Zn 99%"}, {"frequency_cm-1": 144, "symmetry": "B3g", "allowed_in": "Raman", "gruneisen_parameter": 2.0, "slope_cm-1_per_GPa": 4.9, "kinetic_energy_and_motion": "Zn 100%"}, {"frequency_cm-1": 146, "symmetry": "B3g", "allowed_in": "Raman", "gruneisen_parameter": 1.6, "slope_cm-1_per_GPa": 4.2, "kinetic_energy_and_motion": "Zn 71%, Ba 29%"}, {"frequency_cm-1": 148, "symmetry": "B1u", "allowed_in": "infrared", "gruneisen_parameter": 1.8, "slope_cm-1_per_GPa": 4.6, "kinetic_energy_and_motion": "Zn 96%"}, {"frequency_cm-1": 149, "symmetry": "B1g", "allowed_in": "Raman", "gruneisen_parameter": 2.1, "slope_cm-1_per_GPa": 5.6, "kinetic_energy_and_motion": "Zn 100%"}, {"frequency_cm-1": 166, "symmetry": "B3u", "allowed_in": "infrared", "gruneisen_parameter": 2.2, "slope_cm-1_per_GPa": 6.3, "kinetic_energy_and_motion": "Zn 99%"}, {"frequency_cm-1": 171, "symmetry": "B1g", "allowed_in": "Raman", "gruneisen_parameter": 1.83, "slope_cm-1_per_GPa": 5.4, "kinetic_energy_and_motion": "Zn 98%"}, {"frequency_cm-1": 177, "symmetry": "Ag", "allowed_in": "Raman", "gruneisen_parameter": 2.0, "slope_cm-1_per_GPa": 6.2, "kinetic_energy_and_motion": "Zn 100%"}, {"frequency_cm-1": 184, "symmetry": "B2g", "allowed_in": "Raman", "gruneisen_parameter": 1.83, "slope_cm-1_per_GPa": 5.9, "kinetic_energy_and_motion": "Zn 100%"}, {"frequency_cm-1": 194, "symmetry": "B2u", "allowed_in": "infrared", "gruneisen_parameter": 2.12, "slope_cm-1_per_GPa": 7.2, "kinetic_energy_and_motion": "Zn 100%"}, {"frequency_cm-1": 195, "symmetry": "B3u", "allowed_in": "infrared", "gruneisen_parameter": 2.03, "slope_cm-1_per_GPa": 6.9, "kinetic_energy_and_motion": "Zn 100%"}, {"frequency_cm-1": 218, "symmetry": "B2u", "allowed_in": "infrared", "gruneisen_parameter": 1.92, "slope_cm-1_per_GPa": 7.3, "kinetic_energy_and_motion": "Zn 100%"}, {"frequency_cm-1": 237, "symmetry": "B1g", "allowed_in": "Raman", "gruneisen_parameter": 1.92, "slope_cm-1_per_GPa": 7.9, "kinetic_energy_and_motion": "Zn 100%"}], "bulk_modulus_GPa": 57, "percent_change_of_axes_for_1_percent_of_volume": {"a": 0.35, "b": 0.3, "c": 0.35}}, "ground_state": {"method": "r²SCAN", "program": "dft", "energy_above_hull_meV_per_atom": 0, "magnetic_order": "none"}, "notes_on_the_results": {"notes": ["If it's really a metal, free electrons largely hide the infrared lines.", "A separate calculation of its harmonic spectrum, by frozen waves, found no imaginary mode at its own wavevectors."]}, "run_times": {"this_property": ["r²SCAN relaxation in a fixed cell, 6 runs (12 atoms, 360 k-points): from 8 s (1 step) to 37 s (3 steps) on 16 vCPUs, summing to 1.9 min.", "r²SCAN DFPT Γ-point phonons with their ground state, 3 runs (12 atoms, 360 k-points): 15 to 17 min each on 16 vCPUs (AMD EPYC), summing to 49 min.", "Together these used 14 vCPU-hours."]}}